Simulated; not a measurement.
{"pair": "Mn–Rb", "atomic_numbers": [25, 37], "series": ["Short-range repulsion between Mn and another atom", "Short-range repulsion between Rb and another atom"], "about": "The energy of two neutral atoms as they're pushed together, over that of the separate atoms in the same method. It sets how an ion scatters and slows in plasma etching, sputtering and implantation. Each value is that of the lowest electronic state found with the nuclei at rest. A real collision can be too fast to stay in that state, and can eject electrons, and in a solid the neighbours change the last few eV.", "method": "All-electron calculations in PySCF, spin-unrestricted, with scalar relativity (spin-free X2C), Gaussian nuclei, density fitting and no spin–orbit coupling. The basis is Dyall's uncontracted all-electron triple-zeta one, to which we added even-tempered diffuse functions, and d and f functions in its gaps. It has no counterpoise correction. Of the functionals, r²SCAN is the main one, and only ωB97M-V has a term for dispersion.", "search": "At each distance r²SCAN searched the spins and the numbers of filled σ, π, δ and φ orbitals, in the like double-zeta basis, with real orbitals and the symmetry C2v. It moved one electron at a time, tried the neighbouring distances' configurations and orbitals, and tried opposite spins on the two atoms. The other methods ranked up to twelve of its configurations within 2 eV of its lowest, in that basis. Its own lowest few and each of theirs were then run in the triple-zeta basis, where each method gives its lowest. They all start from r²SCAN's orbitals, so they can miss a state that it puts higher or lacks, as where Hartree–Fock would part the two spins further, or slide into another of the same symmetry. No solution's stability was tested, so one may be a saddle point, and too high. For each free atom, up to eight within 2 eV were run in every method. A d-block atom was also run from every high-spin filling of its s and d orbitals, and of their hybrids. Under about 100 eV, Hartree–Fock then made a like search of its own for the pair, and gives the lower of its two results. MP2 and CCSD(T) weren't run on that search's states.", "correlated_methods": "CCSD(T) is unrestricted MP2 in the triple-zeta basis, plus the difference between CCSD(T) and MP2 in the double-zeta one, without its highest empty orbitals. For the pair it's the lowest over the configurations that are lowest in r²SCAN, ωB97M-V or MP2. A run with an amplitude over 0.6 has broken down, and isn't counted, for the pair or for an atom. CCSD(T) also needs the same Hartree–Fock determinant in both bases. So under 100 eV it isn't given where a jump in the difference between their MP2 correlation energies suggests otherwise, as at about 0.2% of points. MP2 and CCSD(T) correlate the outer 34 of the 62 electrons, and are given only at distances where a gap still lies between those and the rest. In MP2 tests of four heavy pairs that freeze shallow shells, that raised the repulsion by up to 4% at 20 to 110 eV, and by up to 16% at a few eV.", "formulas": "ZBL, Kr–C and Molière aren't calculations of this pair. They're the general screened Coulomb formulas that simulators of sputtering and implantation use, with the last two on Firsov's screening length, as in SDTrimSP's manual (Mutzke et al., report IPP 2019-02).", "numerical_checks": "A sample of 89 pairs was searched again, about twice as widely. Atoms with open d shells are the hardest to search, and there is one such atom in 39 of those pairs, and two in 14. Of the sample's 1845 distances, the second search was over 0.05 eV lower at 5 (at worst by 0.08 eV, for Mg–La at 2.2 Å, or 4% of its energy of 2.11 eV), and the first at 4 (at worst by 0.12 eV, for Br–Zr at 2 Å, or 7.1% of its energy of -1.67 eV). At 24 test geometries of 12 pairs, a much finer grid, exact integrals on the same density, and dropping fewer nearly dependent functions each moved r²SCAN's repulsion by at most 0.004 eV, and at most 0.7%.", "lab_check": "This sort of pair hasn't been checked against measurements, which we have only for pairs of noble gases. Pairs of noble gases missed our check against 26 curves of 14 pairs, which were fitted to the scattering of fast beams between 1954 and 1974, and mostly come from one review (Leonas, Sov. Phys. Usp. 15, 266 (1973)). At the middles of those curves, from 0.4 to 78 eV, r²SCAN's closest approach is off by a mean 5.4% (the mark was 5%, the signed mean is +3.7% and the worst 13%), CCSD(T)'s by 5.4% and the ZBL formula's by 9.7%. In its changes between pairs, of a mean 0.61 Å, r²SCAN is off by 21% (the mark was a third), with the right sign in 219 of the 222 over 0.1 Å.", "doubts": ["Some of these results are doubtful; see the notes after them."], "free_atoms_in_r²SCAN": {"Mn": {"spin": 5, "highest_filled_level_eV": -4.55}, "Rb": {"spin": 1, "highest_filled_level_eV": -2.49}}, "energies_eV": [{"distance_Å": 0.25, "r²SCAN": 9586.9, "LDA": 9564.4, "PBE0": 9581.7, "ωB97M-V": 9586.8, "Hartree–Fock": 9597.8, "ZBL": 9735.5, "Kr–C": 9639.2, "Molière": 9629.4}, {"distance_Å": 0.3, "r²SCAN": 6335.9, "LDA": 6316.7, "PBE0": 6331.7, "ωB97M-V": 6336.2, "Hartree–Fock": 6346.3, "ZBL": 6318.0, "Kr–C": 6304.0, "Molière": 6516.0}, {"distance_Å": 0.35, "r²SCAN": 4268.7, "LDA": 4253.9, "PBE0": 4265.7, "ωB97M-V": 4269.4, "Hartree–Fock": 4276.6, "MP2": 4272.3, "CCSD(T)": 4272.7, "ZBL": 4279.3, "Kr–C": 4292.9, "Molière": 4614.7}, {"distance_Å": 0.4, "r²SCAN": 2921.4, "LDA": 2910.1, "PBE0": 2919.5, "ωB97M-V": 2922.7, "Hartree–Fock": 2927.3, "MP2": 2923.5, "CCSD(T)": 2924.3, "ZBL": 2997.0, "Kr–C": 3015.0, "Molière": 3375.0}, {"distance_Å": 0.45, "r²SCAN": 2078.4, "LDA": 2069.3, "PBE0": 2077.3, "ωB97M-V": 2079.9, "Hartree–Fock": 2084.1, "MP2": 2079.9, "CCSD(T)": 2080.7, "ZBL": 2156.1, "Kr–C": 2170.5, "Molière": 2526.2}, {"distance_Å": 0.5, "r²SCAN": 1528.2, "LDA": 1519.2, "PBE0": 1527.7, "ωB97M-V": 1529.7, "Hartree–Fock": 1537.1, "MP2": 1528.5, "CCSD(T)": 1530.6, "ZBL": 1585.7, "Kr–C": 1594.8, "Molière": 1923.7}, {"distance_Å": 0.6, "r²SCAN": 867.4, "LDA": 859.9, "PBE0": 867.2, "ωB97M-V": 868.7, "Hartree–Fock": 877.1, "MP2": 867.0, "CCSD(T)": 869.5, "ZBL": 903.2, "Kr–C": 904.8, "Molière": 1156.6}, {"distance_Å": 0.7, "r²SCAN": 514.1, "LDA": 508.4, "PBE0": 514.1, "ωB97M-V": 515.1, "Hartree–Fock": 522.5, "MP2": 513.9, "CCSD(T)": 515.9, "ZBL": 542.0, "Kr–C": 540.6, "Molière": 718.9}, {"distance_Å": 0.8, "r²SCAN": 307.2, "LDA": 302.4, "PBE0": 307.6, "ωB97M-V": 308.4, "Hartree–Fock": 316.0, "MP2": 306.8, "CCSD(T)": 308.9, "ZBL": 338.1, "Kr–C": 335.8, "Molière": 457.0}, {"distance_Å": 0.9, "r²SCAN": 185.9, "LDA": 181.4, "PBE0": 186.4, "ωB97M-V": 187.1, "Hartree–Fock": 195.5, "MP2": 184.5, "CCSD(T)": 187.3, "ZBL": 217.4, "Kr–C": 214.8, "Molière": 295.3}, {"distance_Å": 1.0, "r²SCAN": 118.0, "LDA": 114.2, "PBE0": 118.6, "ωB97M-V": 119.4, "Hartree–Fock": 127.0, "MP2": 117.1, "CCSD(T)": 119.7, "ZBL": 143.2, "Kr–C": 140.5, "Molière": 193.3}, {"distance_Å": 1.1, "r²SCAN": 75.81, "LDA": 72.43, "PBE0": 76.37, "ωB97M-V": 76.97, "Hartree–Fock": 84.49, "MP2": 74.76, "CCSD(T)": 77.47, "ZBL": 96.33, "Kr–C": 93.55, "Molière": 127.8}, {"distance_Å": 1.2, "r²SCAN": 49.63, "LDA": 46.67, "PBE0": 50.23, "ωB97M-V": 50.74, "Hartree–Fock": 58.21, "MP2": 48.61, "CCSD(T)": 51.27, "ZBL": 66.0, "Kr–C": 63.12, "Molière": 85.22}, {"distance_Å": 1.3, "r²SCAN": 33.06, "LDA": 30.12, "PBE0": 33.49, "ωB97M-V": 33.88, "Hartree–Fock": 41.0, "MP2": 31.82, "CCSD(T)": 34.46, "ZBL": 45.98, "Kr–C": 43.04, "Molière": 57.22}, {"distance_Å": 1.4, "r²SCAN": 22.2, "LDA": 19.4, "PBE0": 22.62, "ωB97M-V": 22.95, "Hartree–Fock": 29.44, "MP2": 21.4, "CCSD(T)": 23.62, "ZBL": 32.52, "Kr–C": 29.59, "Molière": 38.65}, {"distance_Å": 1.5, "r²SCAN": 15.17, "LDA": 12.51, "PBE0": 15.56, "ωB97M-V": 15.83, "Hartree–Fock": 21.67, "MP2": 15.14, "CCSD(T)": 16.51, "ZBL": 23.33, "Kr–C": 20.49, "Molière": 26.24}, {"distance_Å": 1.6, "r²SCAN": 10.57, "LDA": 8.134, "PBE0": 10.99, "ωB97M-V": 11.21, "Hartree–Fock": 16.28, "MP2": 10.53, "CCSD(T)": 11.84, "ZBL": 16.95, "Kr–C": 14.26, "Molière": 17.89}, {"distance_Å": 1.8, "r²SCAN": 5.359, "LDA": 3.775, "PBE0": 5.775, "ωB97M-V": 6.023, "Hartree–Fock": 9.93, "MP2": 6.104, "CCSD(T)": 6.439, "ZBL": 9.263, "Kr–C": 7.008, "Molière": 8.414}, {"distance_Å": 2.0, "r²SCAN": 2.963, "LDA": 1.694, "PBE0": 3.335, "ωB97M-V": 3.51, "Hartree–Fock": 6.202, "MP2": 4.405, "CCSD(T)": 4.497, "ZBL": 5.263, "Kr–C": 3.492, "Molière": 4.007}, {"distance_Å": 2.2, "r²SCAN": 1.738, "LDA": 0.742, "PBE0": 2.085, "ωB97M-V": 2.223, "Hartree–Fock": 4.086, "MP2": 2.747, "CCSD(T)": 2.83, "ZBL": 3.087, "Kr–C": 1.759, "Molière": 1.927}, {"distance_Å": 2.4, "r²SCAN": 1.013, "LDA": 0.203, "PBE0": 1.356, "ωB97M-V": 1.491, "Hartree–Fock": 2.788, "MP2": 2.177, "CCSD(T)": 2.031, "ZBL": 1.857, "Kr–C": 0.893, "Molière": 0.935}, {"distance_Å": 2.6, "r²SCAN": 0.554, "LDA": -0.121, "PBE0": 0.893, "ωB97M-V": 1.05, "Hartree–Fock": 1.943, "MP2": 1.359, "CCSD(T)": 1.385, "ZBL": 1.139, "Kr–C": 0.457, "Molière": 0.456}, {"distance_Å": 2.8, "r²SCAN": 0.272, "LDA": -0.295, "PBE0": 0.603, "ωB97M-V": 0.794, "Hartree–Fock": 1.348, "MP2": 0.791, "CCSD(T)": 0.811, "ZBL": 0.709, "Kr–C": 0.235, "Molière": 0.224}, {"distance_Å": 3.0, "r²SCAN": 0.118, "LDA": -0.461, "PBE0": 0.336, "ωB97M-V": 0.421, "Hartree–Fock": 0.881, "MP2": 0.414, "CCSD(T)": 0.423, "ZBL": 0.447, "Kr–C": 0.122, "Molière": 0.111}, {"distance_Å": 3.25, "r²SCAN": -0.019, "LDA": -0.34, "PBE0": 0.033, "ωB97M-V": 0.127, "Hartree–Fock": 0.491, "MP2": 0.139, "CCSD(T)": 0.131, "ZBL": 0.254, "Kr–C": 0.054, "Molière": 0.046}, {"distance_Å": 3.5, "r²SCAN": -0.183, "LDA": -0.296, "PBE0": -0.124, "ωB97M-V": -0.024, "Hartree–Fock": 0.256, "MP2": 0.006, "CCSD(T)": -0.017, "ZBL": 0.146, "Kr–C": 0.024, "Molière": 0.019}], "closest_approach": {"about": "The turning point of a head-on collision with that energy in the centre-of-mass frame, by interpolating each method's energies.", "values": [{"energy_eV": 1, "distance_Å": {"r²SCAN": 2.405, "LDA": 2.132, "PBE0": 2.545, "ωB97M-V": 2.634, "Hartree–Fock": 2.942, "MP2": 2.717, "CCSD(T)": 2.727, "ZBL": 2.654, "Kr–C": 2.367, "Molière": 2.381}, "formulas'_errors_in_%_of_r²SCAN's_distance": {"ZBL": 10.4, "Kr–C": -1.6, "Molière": -1.0}, "of_the_methods_but_Hartree–Fock": {"spread_in_%_of_r²SCAN's_distance": 24.7, "against_ZBL": "they disagree on the sign"}}, {"energy_eV": 3, "distance_Å": {"r²SCAN": 1.996, "LDA": 1.858, "PBE0": 2.043, "ωB97M-V": 2.065, "Hartree–Fock": 2.361, "MP2": 2.155, "CCSD(T)": 2.172, "ZBL": 2.211, "Kr–C": 2.044, "Molière": 2.079}, "formulas'_errors_in_%_of_r²SCAN's_distance": {"ZBL": 10.8, "Kr–C": 2.4, "Molière": 4.2}, "of_the_methods_but_Hartree–Fock": {"spread_in_%_of_r²SCAN's_distance": 15.7, "against_ZBL": "all stop the atoms closer together"}}, {"energy_eV": 10, "distance_Å": {"r²SCAN": 1.616, "LDA": 1.551, "PBE0": 1.628, "ωB97M-V": 1.635, "Hartree–Fock": 1.797, "MP2": 1.616, "CCSD(T)": 1.651, "ZBL": 1.774, "Kr–C": 1.699, "Molière": 1.754}, "formulas'_errors_in_%_of_r²SCAN's_distance": {"ZBL": 9.8, "Kr–C": 5.2, "Molière": 8.5}, "of_the_methods_but_Hartree–Fock": {"spread_in_%_of_r²SCAN's_distance": 6.2, "against_ZBL": "all stop the atoms closer together"}}, {"energy_eV": 30, "distance_Å": {"r²SCAN": 1.324, "LDA": 1.301, "PBE0": 1.328, "ωB97M-V": 1.331, "Hartree–Fock": 1.394, "MP2": 1.314, "CCSD(T)": 1.336, "ZBL": 1.424, "Kr–C": 1.396, "Molière": 1.465}, "formulas'_errors_in_%_of_r²SCAN's_distance": {"ZBL": 7.5, "Kr–C": 5.4, "Molière": 10.7}, "of_the_methods_but_Hartree–Fock": {"spread_in_%_of_r²SCAN's_distance": 2.7, "against_ZBL": "all stop the atoms closer together"}}, {"energy_eV": 100, "distance_Å": {"r²SCAN": 1.037, "LDA": 1.029, "PBE0": 1.038, "ωB97M-V": 1.04, "Hartree–Fock": 1.058, "MP2": 1.035, "CCSD(T)": 1.041, "ZBL": 1.09, "Kr–C": 1.083, "Molière": 1.16}, "formulas'_errors_in_%_of_r²SCAN's_distance": {"ZBL": 5.1, "Kr–C": 4.5, "Molière": 11.9}, "of_the_methods_but_Hartree–Fock": {"spread_in_%_of_r²SCAN's_distance": 1.2, "against_ZBL": "all stop the atoms closer together"}}, {"energy_eV": 300, "distance_Å": {"r²SCAN": 0.805, "LDA": 0.802, "PBE0": 0.805, "ωB97M-V": 0.805, "Hartree–Fock": 0.811, "MP2": 0.804, "CCSD(T)": 0.806, "ZBL": 0.826, "Kr–C": 0.825, "Molière": 0.896}, "formulas'_errors_in_%_of_r²SCAN's_distance": {"ZBL": 2.7, "Kr–C": 2.5, "Molière": 11.4}, "of_the_methods_but_Hartree–Fock": {"spread_in_%_of_r²SCAN's_distance": 0.5, "against_ZBL": "all stop the atoms closer together"}}, {"energy_eV": 1000, "distance_Å": {"r²SCAN": 0.574, "LDA": 0.573, "PBE0": 0.574, "ωB97M-V": 0.574, "Hartree–Fock": 0.576, "MP2": 0.574, "CCSD(T)": 0.574, "ZBL": 0.581, "Kr–C": 0.582, "Molière": 0.63}, "formulas'_errors_in_%_of_r²SCAN's_distance": {"ZBL": 1.2, "Kr–C": 1.3, "Molière": 9.8}, "of_the_methods_but_Hartree–Fock": {"spread_in_%_of_r²SCAN's_distance": 0.3, "against_ZBL": "all stop the atoms closer together"}}, {"energy_eV": 3000, "distance_Å": {"r²SCAN": 0.3963, "LDA": 0.3958, "PBE0": 0.3962, "ωB97M-V": 0.3964, "Hartree–Fock": 0.3966, "MP2": 0.3964, "CCSD(T)": 0.3964, "ZBL": 0.3999, "Kr–C": 0.4007, "Molière": 0.4199}, "formulas'_errors_in_%_of_r²SCAN's_distance": {"ZBL": 0.9, "Kr–C": 1.1, "Molière": 6.0}, "of_the_methods_but_Hartree–Fock": {"spread_in_%_of_r²SCAN's_distance": 0.2, "against_ZBL": "all stop the atoms closer together"}}]}, "momentum_transfer_cross_section": {"about": "The classical scattering integral of 1 − cos θ over the impact area, at that energy in the centre-of-mass frame, by our own quadrature. A calculated curve counts only where it's positive, so the pair's attraction is left out. The nuclear stopping is the energy that the moving atom loses to one at rest, integrated over the impact area, and so is that area times half its loss in a head-on collision. It's for the elements' mean masses, and leaves out electronic stopping.", "values": [{"energy_eV": 100, "area_Å²": {"r²SCAN": 3.91, "LDA": 3.85, "PBE0": 3.92, "ωB97M-V": 3.93, "Hartree–Fock": 4.13, "MP2": 3.86, "CCSD(T)": 3.94, "ZBL": 4.4, "Kr–C": 4.32, "Molière": 4.89}, "formulas'_errors_in_%_of_r²SCAN's_area": {"ZBL": 12.4, "Kr–C": 10.5, "Molière": 25.0}, "nuclear_stopping": {"Mn on Rb": {"energy_in_the_laboratory_eV": 164, "eV_Å²": {"r²SCAN": 306.0, "ZBL": 344.0}}, "Rb on Mn": {"energy_in_the_laboratory_eV": 256, "eV_Å²": {"r²SCAN": 476.0, "ZBL": 535.0}}}}, {"energy_eV": 300, "area_Å²": {"r²SCAN": 2.41, "LDA": 2.39, "PBE0": 2.41, "ωB97M-V": 2.41, "Hartree–Fock": 2.46, "MP2": 2.4, "CCSD(T)": 2.41, "ZBL": 2.6, "Kr–C": 2.59, "Molière": 3.03}, "formulas'_errors_in_%_of_r²SCAN's_area": {"ZBL": 7.9, "Kr–C": 7.4, "Molière": 25.7}, "nuclear_stopping": {"Mn on Rb": {"energy_in_the_laboratory_eV": 493, "eV_Å²": {"r²SCAN": 566.0, "ZBL": 610.0}}, "Rb on Mn": {"energy_in_the_laboratory_eV": 767, "eV_Å²": {"r²SCAN": 880.0, "ZBL": 949.0}}}}, {"energy_eV": 1000, "area_Å²": {"r²SCAN": 1.3, "LDA": 1.3, "PBE0": 1.3, "ωB97M-V": 1.3, "Hartree–Fock": 1.31, "MP2": 1.3, "CCSD(T)": 1.3, "ZBL": 1.34, "Kr–C": 1.34, "Molière": 1.59}, "formulas'_errors_in_%_of_r²SCAN's_area": {"ZBL": 2.9, "Kr–C": 3.0, "Molière": 22.1}, "nuclear_stopping": {"Mn on Rb": {"energy_in_the_laboratory_eV": 1643, "eV_Å²": {"r²SCAN": 1020.0, "ZBL": 1050.0}}, "Rb on Mn": {"energy_in_the_laboratory_eV": 2556, "eV_Å²": {"r²SCAN": 1580.0, "ZBL": 1630.0}}}}, {"energy_eV": 3000, "area_Å²": {"r²SCAN": 0.651, "LDA": 0.649, "PBE0": 0.65, "ωB97M-V": 0.651, "Hartree–Fock": 0.651, "MP2": 0.651, "CCSD(T)": 0.651, "ZBL": 0.665, "Kr–C": 0.668, "Molière": 0.762}, "formulas'_errors_in_%_of_r²SCAN's_area": {"ZBL": 2.2, "Kr–C": 2.7, "Molière": 17.2}, "nuclear_stopping": {"Mn on Rb": {"energy_in_the_laboratory_eV": 4928, "eV_Å²": {"r²SCAN": 1530.0, "ZBL": 1560.0}}, "Rb on Mn": {"energy_in_the_laboratory_eV": 7667, "eV_Å²": {"r²SCAN": 2380.0, "ZBL": 2430.0}}}}]}, "electronic_states": {"about": "In r²SCAN. The screening is the energy as a share of the bare nuclei's repulsion. The spin is the excess of electrons with one spin over those with the other, or 2S. Where S² is well over S(S + 1), the determinant mixes several spin states, and its spin needn't be the true ground state's. Other methods' spins are given where their lowest configuration's differs. A dipole is positive if the second atom's end is. The next configuration's energy is over the lowest's, and is given only where one that was run lies within 1 eV. It has to differ in its numbers of σ, π, δ or φ electrons, or of doubly filled orbitals.", "values": [{"distance_Å": 0.25, "screening": 0.18, "electrons": "26 σ, 24 π, 12 δ", "spin": 0, "S²": 0.0, "highest_filled_level_eV": -5.22, "dipole_D": 0.76, "starts_tried": 8}, {"distance_Å": 0.3, "screening": 0.143, "electrons": "26 σ, 24 π, 12 δ", "spin": 0, "S²": 0.0, "highest_filled_level_eV": -5.7, "dipole_D": 1.13, "starts_tried": 14}, {"distance_Å": 0.35, "screening": 0.112, "electrons": "27 σ, 25 π, 10 δ", "spin": 4, "S²": 6.0, "highest_filled_level_eV": -3.68, "dipole_D": 2.06, "spin_in_other_methods": {"LDA": 2, "PBE0": 2, "ωB97M-V": 2, "MP2": 2, "CCSD(T)": 2}, "next_configuration_eV": 0.07, "starts_tried": 22}, {"distance_Å": 0.4, "screening": 0.0877, "electrons": "27 σ, 25 π, 10 δ", "spin": 4, "S²": 6.0, "highest_filled_level_eV": -3.98, "dipole_D": 2.22, "next_configuration_eV": 0.28, "starts_tried": 24}, {"distance_Å": 0.45, "screening": 0.0702, "electrons": "27 σ, 26 π, 9 δ", "spin": 4, "S²": 6.0, "highest_filled_level_eV": -4.63, "dipole_D": 2.81, "next_configuration_eV": 0.8, "starts_tried": 20}, {"distance_Å": 0.5, "screening": 0.0574, "electrons": "26 σ, 28 π, 8 δ", "spin": 0, "S²": 0.0, "highest_filled_level_eV": -4.2, "dipole_D": 3.41, "spin_in_other_methods": {"Hartree–Fock": 2}, "next_configuration_eV": 0.5, "starts_tried": 13}, {"distance_Å": 0.6, "screening": 0.0391, "electrons": "26 σ, 28 π, 8 δ", "spin": 0, "S²": 0.0, "highest_filled_level_eV": -5.62, "dipole_D": 2.65, "starts_tried": 7}, {"distance_Å": 0.7, "screening": 0.027, "electrons": "26 σ, 28 π, 8 δ", "spin": 0, "S²": 0.0, "highest_filled_level_eV": -4.89, "dipole_D": 2.25, "starts_tried": 6}, {"distance_Å": 0.8, "screening": 0.0185, "electrons": "26 σ, 28 π, 8 δ", "spin": 0, "S²": 0.0, "highest_filled_level_eV": -5.5, "dipole_D": 0.68, "starts_tried": 7}, {"distance_Å": 0.9, "screening": 0.0126, "electrons": "26 σ, 28 π, 8 δ", "spin": 0, "S²": 0.0, "highest_filled_level_eV": -5.61, "dipole_D": 0.19, "starts_tried": 11}, {"distance_Å": 1.0, "screening": 0.00886, "electrons": "28 σ, 26 π, 8 δ", "spin": 2, "S²": 2.01, "highest_filled_level_eV": -4.79, "dipole_D": 0.11, "next_configuration_eV": 0.18, "starts_tried": 17}, {"distance_Å": 1.1, "screening": 0.00626, "electrons": "28 σ, 27 π, 7 δ", "spin": 2, "S²": 2.0, "highest_filled_level_eV": -4.25, "dipole_D": -0.54, "next_configuration_eV": 0.05, "starts_tried": 22}, {"distance_Å": 1.2, "screening": 0.00447, "electrons": "28 σ, 27 π, 7 δ", "spin": 2, "S²": 2.01, "highest_filled_level_eV": -3.72, "dipole_D": -0.53, "next_configuration_eV": 0.4, "starts_tried": 21}, {"distance_Å": 1.3, "screening": 0.00323, "electrons": "28 σ, 27 π, 7 δ", "spin": 2, "S²": 2.01, "highest_filled_level_eV": -3.32, "dipole_D": -0.26, "spin_in_other_methods": {"Hartree–Fock": 4}, "next_configuration_eV": 0.06, "starts_tried": 23}, {"distance_Å": 1.4, "screening": 0.00233, "electrons": "28 σ, 28 π, 6 δ", "spin": 0, "S²": 1.0, "highest_filled_level_eV": -3.65, "dipole_D": 0.05, "spin_in_other_methods": {"LDA": 2, "PBE0": 2, "ωB97M-V": 2, "Hartree–Fock": 4, "CCSD(T)": 2}, "next_configuration_eV": 0.14, "starts_tried": 20}, {"distance_Å": 1.5, "screening": 0.00171, "electrons": "28 σ, 28 π, 6 δ", "spin": 2, "S²": 2.1, "highest_filled_level_eV": -3.08, "dipole_D": 0.94, "spin_in_other_methods": {"Hartree–Fock": 4}, "next_configuration_eV": 0.21, "starts_tried": 27}, {"distance_Å": 1.6, "screening": 0.00127, "electrons": "28 σ, 28 π, 6 δ", "spin": 2, "S²": 2.19, "highest_filled_level_eV": -2.93, "dipole_D": 1.89, "spin_in_other_methods": {"Hartree–Fock": 4}, "next_configuration_eV": 0.16, "starts_tried": 30}, {"distance_Å": 1.8, "screening": 0.000724, "electrons": "29 σ, 27 π, 6 δ", "spin": 4, "S²": 6.1, "highest_filled_level_eV": -3.03, "dipole_D": 5.33, "spin_in_other_methods": {"Hartree–Fock": 6}, "next_configuration_eV": 0.34, "starts_tried": 20}, {"distance_Å": 2.0, "screening": 0.000445, "electrons": "29 σ, 27 π, 6 δ", "spin": 4, "S²": 6.2, "highest_filled_level_eV": -2.79, "dipole_D": 5.61, "spin_in_other_methods": {"Hartree–Fock": 6}, "next_configuration_eV": 0.46, "starts_tried": 16}, {"distance_Å": 2.2, "screening": 0.000287, "electrons": "29 σ, 27 π, 6 δ", "spin": 4, "S²": 6.28, "highest_filled_level_eV": -2.52, "dipole_D": 5.77, "spin_in_other_methods": {"Hartree–Fock": 6}, "next_configuration_eV": 0.49, "starts_tried": 17}, {"distance_Å": 2.4, "screening": 0.000183, "electrons": "29 σ, 27 π, 6 δ", "spin": 4, "S²": 6.37, "highest_filled_level_eV": -2.22, "dipole_D": 5.96, "spin_in_other_methods": {"Hartree–Fock": 6, "MP2": 6}, "next_configuration_eV": 0.38, "starts_tried": 22}, {"distance_Å": 2.6, "screening": 0.000108, "electrons": "29 σ, 27 π, 6 δ", "spin": 4, "S²": 6.47, "highest_filled_level_eV": -1.98, "dipole_D": 6.17, "spin_in_other_methods": {"Hartree–Fock": 6, "MP2": 6, "CCSD(T)": 6}, "next_configuration_eV": 0.3, "starts_tried": 22}, {"distance_Å": 2.8, "screening": 5.71e-05, "electrons": "29 σ, 27 π, 6 δ", "spin": 4, "S²": 6.55, "highest_filled_level_eV": -1.82, "dipole_D": 6.41, "spin_in_other_methods": {"Hartree–Fock": 6, "MP2": 6, "CCSD(T)": 6}, "next_configuration_eV": 0.2, "starts_tried": 23}, {"distance_Å": 3.0, "screening": 2.65e-05, "electrons": "29 σ, 27 π, 6 δ", "spin": 4, "S²": 6.62, "highest_filled_level_eV": -1.7, "dipole_D": 6.67, "spin_in_other_methods": {"PBE0": 6, "ωB97M-V": 6, "Hartree–Fock": 6, "MP2": 6, "CCSD(T)": 6}, "next_configuration_eV": 0.07, "starts_tried": 22}, {"distance_Å": 3.25, "screening": -4.65e-06, "electrons": "30 σ, 26 π, 6 δ", "spin": 6, "S²": 12.03, "highest_filled_level_eV": -2.49, "dipole_D": 2.4, "spin_in_other_methods": {"LDA": 4}, "next_configuration_eV": 0.07, "starts_tried": 20}, {"distance_Å": 3.5, "screening": -4.81e-05, "electrons": "30 σ, 26 π, 6 δ", "spin": 6, "S²": 12.03, "highest_filled_level_eV": -2.52, "dipole_D": 2.73, "next_configuration_eV": 0.27, "starts_tried": 21}]}, "convergence_with_the_basis": [{"distance_Å": 0.4, "r²SCAN_eV": {"double_zeta": 2954.2, "triple_zeta": 2921.4, "quadruple_zeta": 2919.4}, "triple_over_quadruple_in_%": 0.1}, {"distance_Å": 0.8, "r²SCAN_eV": {"double_zeta": 310.4, "triple_zeta": 307.2, "quadruple_zeta": 306.6}, "triple_over_quadruple_in_%": 0.2}, {"distance_Å": 1.3, "r²SCAN_eV": {"double_zeta": 33.5, "triple_zeta": 33.06, "quadruple_zeta": 32.94}, "triple_over_quadruple_in_%": 0.3}, {"distance_Å": 2.0, "r²SCAN_eV": {"double_zeta": 2.989, "triple_zeta": 2.963, "quadruple_zeta": 2.941}, "triple_over_quadruple_in_%": 0.8}], "against_VASP": {"about": "How close VASP's PAW files can come. These are other runs than those above: r²SCAN without spin and with Fermi smearing of 0.3 eV, for the pair and its atoms, so that both codes treat spin and occupations alike. The values are free energies. VASP had its PBE-made files, a cubic box of 11 Å and the stated cutoff. Its error is against PySCF with all electrons, and includes those of its frozen cores, its overlapping spheres, its cutoff and its box, and that of PySCF's basis. The box's reached 3.5% in tests with Cs, at 3 eV. VASP's error is given as a percentage only where the all-electron repulsion is over 3 eV. A null is a run that didn't converge or finish, as VASP's may not where its spheres overlap far.", "values": [{"distance_Å": 0.9, "all_electrons_eV": 181.3, "VASP_eV": {"Mn and Rb_pv at 400 eV": 143.5, "Mn_pv and Rb_sv at 400 eV": 214.2, "Mn_sv_GW and Rb_sv_GW at 900 eV": 198.4}, "error_in_%": {"Mn and Rb_pv at 400 eV": -20.8, "Mn_pv and Rb_sv at 400 eV": 18.1, "Mn_sv_GW and Rb_sv_GW at 900 eV": 9.4}}, {"distance_Å": 1.0, "all_electrons_eV": 113.4, "VASP_eV": {"Mn and Rb_pv at 400 eV": 98.05, "Mn_pv and Rb_sv at 400 eV": 139.3, "Mn_sv_GW and Rb_sv_GW at 900 eV": 131.3}, "error_in_%": {"Mn and Rb_pv at 400 eV": -13.5, "Mn_pv and Rb_sv at 400 eV": 22.8, "Mn_sv_GW and Rb_sv_GW at 900 eV": 15.8}}, {"distance_Å": 1.1, "all_electrons_eV": 71.24, "VASP_eV": {"Mn and Rb_pv at 400 eV": 66.4, "Mn_pv and Rb_sv at 400 eV": 93.55, "Mn_sv_GW and Rb_sv_GW at 900 eV": 83.83}, "error_in_%": {"Mn and Rb_pv at 400 eV": -6.8, "Mn_pv and Rb_sv at 400 eV": 31.3, "Mn_sv_GW and Rb_sv_GW at 900 eV": 17.7}}, {"distance_Å": 1.2, "all_electrons_eV": 45.22, "VASP_eV": {"Mn and Rb_pv at 400 eV": 44.61, "Mn_pv and Rb_sv at 400 eV": 62.18, "Mn_sv_GW and Rb_sv_GW at 900 eV": 51.74}, "error_in_%": {"Mn and Rb_pv at 400 eV": -1.4, "Mn_pv and Rb_sv at 400 eV": 37.5, "Mn_sv_GW and Rb_sv_GW at 900 eV": 14.4}}, {"distance_Å": 1.3, "all_electrons_eV": 28.69, "VASP_eV": {"Mn and Rb_pv at 400 eV": 29.75, "Mn_pv and Rb_sv at 400 eV": 39.55, "Mn_sv_GW and Rb_sv_GW at 900 eV": 31.02}, "error_in_%": {"Mn and Rb_pv at 400 eV": 3.7, "Mn_pv and Rb_sv at 400 eV": 37.9, "Mn_sv_GW and Rb_sv_GW at 900 eV": 8.1}}, {"distance_Å": 1.4, "all_electrons_eV": 17.98, "VASP_eV": {"Mn and Rb_pv at 400 eV": 19.62, "Mn_pv and Rb_sv at 400 eV": 24.09, "Mn_sv_GW and Rb_sv_GW at 900 eV": 18.31}, "error_in_%": {"Mn and Rb_pv at 400 eV": 9.1, "Mn_pv and Rb_sv at 400 eV": 34.0, "Mn_sv_GW and Rb_sv_GW at 900 eV": 1.9}}, {"distance_Å": 1.5, "all_electrons_eV": 11.03, "VASP_eV": {"Mn and Rb_pv at 400 eV": 12.7, "Mn_pv and Rb_sv at 400 eV": 14.2, "Mn_sv_GW and Rb_sv_GW at 900 eV": 10.82}, "error_in_%": {"Mn and Rb_pv at 400 eV": 15.2, "Mn_pv and Rb_sv at 400 eV": 28.8, "Mn_sv_GW and Rb_sv_GW at 900 eV": -1.8}}, {"distance_Å": 1.6, "all_electrons_eV": 6.562, "VASP_eV": {"Mn and Rb_pv at 400 eV": 7.993, "Mn_pv and Rb_sv at 400 eV": 8.184, "Mn_sv_GW and Rb_sv_GW at 900 eV": 6.406}, "error_in_%": {"Mn and Rb_pv at 400 eV": 21.8, "Mn_pv and Rb_sv at 400 eV": 24.7, "Mn_sv_GW and Rb_sv_GW at 900 eV": -2.4}}, {"distance_Å": 1.8, "all_electrons_eV": 2.003, "VASP_eV": {"Mn and Rb_pv at 400 eV": 2.842, "Mn_pv and Rb_sv at 400 eV": 2.538, "Mn_sv_GW and Rb_sv_GW at 900 eV": 2.049}}, {"distance_Å": 2.0, "all_electrons_eV": 0.322, "VASP_eV": {"Mn and Rb_pv at 400 eV": 0.813, "Mn_pv and Rb_sv at 400 eV": 0.571, "Mn_sv_GW and Rb_sv_GW at 900 eV": 0.395}}, {"distance_Å": 2.2, "all_electrons_eV": -0.308, "VASP_eV": {"Mn and Rb_pv at 400 eV": -0.011, "Mn_pv and Rb_sv at 400 eV": -0.167, "Mn_sv_GW and Rb_sv_GW at 900 eV": -0.245}}]}, "notes_on_the_results": {"doubts": ["At 1.5, 1.6, 2, 2.2, 2.4 Å a coupled-cluster amplitude is over 0.25, so one determinant describes the pair poorly, and MP2 and CCSD(T) are less sure there."]}, "run_times": ["a free atom's levels in PySCF, in r²SCAN and then Hartree–Fock, to choose its frozen core, 2 runs (1 atoms): 5 to 7 s each on 16 vCPUs (AMD EPYC).", "all-electron runs of a free atom in PySCF: a search of its configurations in r²SCAN, and then LDA, PBE0, ωB97M-V, Hartree–Fock, MP2 and CCSD(T), 2 runs (1 atoms): 37 to 39 s each on 16 vCPUs (AMD EPYC).", "all-electron runs of the pair at each distance in PySCF: a search of its configurations in r²SCAN, and then LDA, PBE0, ωB97M-V, Hartree–Fock, MP2 and CCSD(T) (2 atoms): 6,461 s on 32 vCPUs (AMD EPYC).", "a search of the pair's configurations, in all-electron Hartree–Fock in PySCF (2 atoms): 3,339 s on 16 vCPUs (Intel Xeon).", "all-electron runs of a free atom in PySCF, from each high-spin filling of its s and d orbitals: r²SCAN, LDA, PBE0, ωB97M-V, Hartree–Fock, MP2 and CCSD(T) (1 atoms): 79 s on 16 vCPUs (Intel Xeon).", "all-electron r²SCAN single points without spin in PySCF, of the pair and its atoms (2 atoms): 154 s on 16 vCPUs (AMD EPYC)."]}